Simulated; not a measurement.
{"formula": "BaPd2O3", "space_group": "I4_1/amd", "property": "refractive index and optical absorption", "method": {"name": "r²SCAN by independent particles, moved to HSE06's gap, without excitons, local fields, phonons or spin–orbit coupling", "program": "dft", "known_error": "In our tests on 54 crystals with direct gaps over 1.2 eV, it missed the refractive index measured below the gap by 3% on average, while Abbe numbers were about a quarter too high, and absorption near the edge was often only half the measured."}, "notes": ["If this gap lies between the filled and the empty d levels of Pd, excitations within that shell can absorb light far below it.", "The onsets share the error of HSE06's gap. We have no test on such crystals, and in our tests on nine compounds of Pd, Pt or Ir without moments, none an oxide, fluoride or chloride, HSE06 missed the measured gap by 0.3 eV on average, either way.", "Coordinates of k are in the reciprocal axes of the conventional cell.", "The remaining notes are on the crystal's structure and ground state.", "In our tests on compounds of Rh, Ir, Pd, Pt or Au with oxygen or a halogen, the gap in r²SCAN was typically 30 to 50% narrower than HSE06's, which may itself be too wide."], "caution": "Some of these results are doubtful; see the notes after them.", "values": {"refractive_index_at_long_wavelengths": 2.35, "electronic_permittivity": 5.51, "refractive_index_at_589_nm": 2.48, "refractive_index_at_589_nm_by_polarisation": {"across c": 2.38, "along c": 2.67}, "birefringence_at_long_wavelengths": 0.206, "birefringence_at_589_nm": 0.287, "abbe_number": 12, "onset_of_direct_absorption_at_1_per_μm_eV": 3.03, "onset_above_band_gap_eV": 0.27, "onset_of_direct_absorption_at_10_per_μm_eV": 3.34, "direct_absorption_at_589_nm_per_μm": 0, "efficiency_of_an_ideal_solar_cell_0.5_μm_thick_by_direct_absorption_percent": 3.6}, "structure": {"origin_choice": 2, "cell": {"a": 5.927, "c": 10.767}, "sites": [["Ba", "4a", 0, 0.75, 0.125], ["Pd", "8d", 0, 0, 0.5], ["O", "4b", 0, 0.25, 0.375], ["O", "8e", 0, 0.25, 0.1212]], "relaxed_in": "r²SCAN", "starting_structure": "a guess, made by putting other elements into another crystal's structure, and relaxing or resizing it with learned potentials"}, "ground_state": {"method": "r²SCAN", "program": "dft", "energy_above_hull_meV_per_atom": 9, "magnetic_order": "none"}, "notes_on_the_results": {"notes": ["Every transition is moved up by 1.54 eV, which makes the least direct gap 3.02 eV, as in HSE06. The band gap in HSE06 is 2.76 eV, and without phonons nothing is absorbed between the two.", "The transition across r²SCAN's least direct gap, at a point near k = (0.33, 0, 0), is weak: its Kane energy 2|p|²/m is 0.04 eV, as a mean over polarisations (0.00 across c and 0.11 along c). No transition at that point up to 3.0 eV higher has a mean Kane energy of 1 eV.", "Some polarisation reaches 1 per μm at 3.02 eV, and at 3.34 eV all of them do, a spread of 0.33 eV. By axis, it is first reached at 3.34 eV across c and 3.02 eV along c.", "Up to 10 eV, the mean ε₂, smoothed, has peaks of 5.6 at 5.2 eV, 5.3 at 6.3 eV and 7.7 at 6.9 eV.", "Sunlight (AM1.5G) offers 3.4 mA/cm² above the band gap of 2.76 eV, of which a film 500 nm thick on a mirror, with no reflection at its front, absorbs 1.6 by direct transitions. With only the radiative loss of a perfect absorber with that gap, a film's efficiency would be 3.6%. That is as uncertain as the absorption near the edge.", "The shift exceeds the gap that it corrects, so the strength of the absorption near the edge is uncertain.", "The remaining notes are on the crystal's structure and ground state.", "The crystal's relaxation began in space group P4_12_12 with 24 atoms in the primitive cell, and ended within 0.03 Å of the higher symmetry of space group I4_1/amd."]}, "run_times": {"this_property": ["HSE06 single point with band energies (12 atoms, 75 k-points, bands at 6 k-points): 32 s on 16 vCPUs (AMD EPYC).", "r²SCAN single point with independent-particle optics, 2 runs (12 atoms, 5×5×5 k-mesh): 16 s (1 k-point for the optics, 47 empty bands) and 2.7 min (70 empty bands) on 4 vCPUs (AMD EPYC).", "Together these used 20 vCPU-minutes."]}}